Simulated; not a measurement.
{"formula": "Y6ScIn3", "space_group": "P2_1/m", "property": "magnetic ground state among collinear orders", "method": {"name": "r²SCAN", "program": "dft", "known_error": "On metals with no moment on V to Ni or in an f shell in our tests, it told rightly whether a magnet has a net moment or is an antiferromagnet in 4 of 7, gave moments to 7 of 18 that have no magnetic order, and made weak magnets' moments several times too large. Its competing phases and elements may have used any of our builds. Put on one zero, their energies agreed within 0.13 meV per atom in nine of ten, but about one magnetic run in fifty ended in another state."}, "notes": ["The moments are spins alone, and a site's is that within a sphere whose radius is about 0.4 of its atom's shortest bond.", "A label such as Y1 counts that element's sites, in the structure's order.", "r²SCAN can give a metal moments that are too large, or that the real one lacks, and can choose the wrong order."], "caution": "Some of these results are doubtful; see the notes after them.", "values": {"magnetic_order": "antiferromagnetic", "kind_of_order_is_decided_in_this_method": false, "net_moment_μB_per_formula_unit": 0.0, "site_moments_μB": {"Y1": [0.11, -0.11], "Y2": [0.31, -0.31], "Y3": [0.4, -0.4], "Y4": [0.17, -0.17], "Y5": [0.33, -0.33], "Y6": [0.13, -0.13], "Sc": [0.74, -0.74], "In2": [0.04, -0.04]}, "list_of_orders": [{"order": "spins opposed in none of the Sc–Y2 pairs at 3.37 Å, none of the Sc–Y5 pairs at 3.44 Å, none of the Y3–Y4 pairs at 3.54 Å, half of the Y2–Y2 pairs at 5.27 Å and none of the Y3–Y3 pairs at 5.62 Å", "energy_meV_per_magnetic_atom": -1.4}, {"order": "the ground state's order (spins opposed in none of the Sc–Y2 pairs at 3.37 Å, none of the Sc–Y5 pairs at 3.44 Å, all of the Y3–Y4 pairs at 3.54 Å, half of the Y2–Y2 pairs at 5.27 Å and all of the Y3–Y3 pairs at 5.62 Å)", "energy_meV_per_magnetic_atom": -1.3}, {"order": "parallel spins", "energy_meV_per_magnetic_atom": 0}, {"order": "spins opposed in all of the Sc–Y2 pairs at 3.37 Å, all of the Y3–Y4 pairs at 3.54 Å, half of the Y2–Y2 pairs at 5.27 Å and all of the Y3–Y3 pairs at 5.62 Å (0.3 μB on only 3/5 of the Y and 0.3 μB on Sc)", "energy_meV_per_magnetic_atom": 32}]}, "structure": {"cell": {"a": 9.815, "b": 5.268, "c": 11.39, "beta": 103.29}, "sites": [["Y", "2e", 0.0524, 0.25, 0.4085], ["Y", "2e", 0.2274, 0.25, -0.0168], ["Y", "2e", 0.3696, 0.25, 0.2856], ["Y", "2e", 0.4074, 0.25, 0.6022], ["Y", "2e", 0.6883, 0.25, 0.2151], ["Y", "2e", 0.852, 0.25, 0.8176], ["Sc", "2e", 0.5409, 0.25, 0.9104], ["In", "2e", 0.1262, 0.25, 0.6978], ["In", "2e", 0.7218, 0.25, 0.5324], ["In", "2e", 0.9673, 0.25, 0.1127]], "relaxed_in": "r²SCAN", "starting_structure": "a calculated one from the Alexandria database"}, "ground_state": {"method": "r²SCAN", "program": "dft", "energy_above_hull_meV_per_atom": 76}, "notes_on_the_results": {"notes": ["By their coarse meshes of k-points, the list's energies can be several meV off.", "The magnetic order is undecided, since the lowest states are too close to rank with confidence. One of them has a net moment of 4.0 μB per formula unit, and the values are for another. Spins are parallel out to 5.27 Å, and opposed in all of the Y3–Y3 pairs at 5.62 Å and in all of the Sc–Y3 pairs at 6.93 Å. That leaves out the Y atoms with smaller moments.", "This is the lowest state found from 41 collinear starts. The list's distances and energies, per magnetic atom, are from rougher runs with fewer k-points, on the structure relaxed from parallel spins. With the full k-points, and relaxed only where that promised a gain, this state lies 2.8 meV per magnetic atom below parallel spins. Relaxing this order promised next to no gain, so its structure is the one to which the parallel start relaxed. The order that is lowest in the list has no final run to set against this one, so the pattern of the opposed spins is in doubt. The list leaves out further states, from +3.1 up. The atoms that count as magnetic here are 1/6 of the Y and all of the Sc."]}}